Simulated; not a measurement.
{"formula": "MnFeGe", "space_group": "Pnma", "property": "Bader charges", "method": {"name": "r²SCAN, with Bader's analysis of the density", "program": "our DFT code", "known_error": "In our tests on over 100 crystals, our DFT code's and VASP's mean charges of an element differed by 0.01 e in the median, and by about 0.3 e at most, in perchlorates, where our DFT code's match a calculation with all the electrons."}, "notes": ["A Bader charge is not an oxidation state: in a salt it's usually smaller, and in an alloy it also counts how the atoms share the space.", "Our own script averages the atoms' charges, and gives any maximum of the density on a bond between two like atoms of a non-metal or metalloid to those atoms.", "Electrons between the atoms, as in an electride, count as an atom's unless the density has a maximum there.", "The remaining notes are on the crystal's structure and ground state.", "r²SCAN puts the magnetic metals Cr, Fe and Co too low in energy beside many of their compounds, so one that has been made can seem unstable, most of all where that element is among its competing phases.", "r²SCAN can give a metal moments that are too large, or that the real one lacks, and can choose the wrong order.", "r²SCAN's large moments on Mn made several metals' volumes over 5% too large in our tests."], "structure": {"cell": {"a": 5.175, "b": 3.803, "c": 7.889}, "sites": [["Mn", "4c", 0.1562, 0.25, 0.0735], ["Fe", "4c", 0.0997, 0.25, 0.7343], ["Ge", "4c", 0.1686, 0.25, 0.3949]], "relaxed_in": "r²SCAN", "starting_structure": "a calculated one from the Alexandria database"}, "values": {"mean_charges_e": {"Mn": 0.43, "Fe": 0.1, "Ge": -0.54}, "mean_basin_volumes_Å3": {"Mn": 11.2, "Fe": 11.9, "Ge": 15.7}}, "ground_state": {"method": "r²SCAN", "program": "our DFT code", "energy_above_hull_meV_per_atom": 75, "magnetic_order": "ferromagnetic"}, "notes_on_the_results": {"notes": ["The remaining notes are on the crystal's structure and ground state.", "The crystal lies 75 meV per atom above another structure of this formula, one built by analogy with a form of MnNiGe, in space group Pnma too but with its atoms arranged differently."]}, "run_times": {"this_property": ["Our DFT code, r²SCAN single point with Bader charges (12 atoms, 560 k-points, spin-polarised): 45 s on 16 vCPUs (AMD EPYC)."]}}